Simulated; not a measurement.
{"step": "Si2Cl6* → 2 SiCl3*", "covered_by": "acac*, 5 in the cell, or 3.4 a nm²", "abbreviations": {"acac": "acetylacetonate, C5H7O2"}, "face": "CoSi₂(111)", "about": "Part of a network of reactions for the thermal atomic layer deposition of CoSi2 on itself. The slab was cut from the crystal at rev-vdW-DF2's lattice (a = 5.349 Å), and is 10.7 Å thick, with its lowest 50% of atoms held and Si outermost. In rev-vdW-DF2 it had the lowest surface energy of 18 endings of 9 low-index faces that aren't polar, each in its smallest cell, at chemical potentials midway between those of the film's equilibria with its two neighbouring solids. In rev-vdW-DF2's tests of this slab with Cl, CO and an adatom, a finer k-mesh than the energies' moved an energy of adsorption by up to 0.02 eV (1.6%), a wider cell (where the site was the same) by 0.01 eV (1.2%), and more held layers by 0.09 eV (7.5%), where the percentages are of those energies' mean size.", "method": "Plane-wave PAW DFT in our DFT code. rev-vdW-DF2 made the structures and vibrations, from starts that learned potentials proposed, and r²SCAN+rVV10, optB88-vdW and RPBE are single points on those structures. optB88-vdW is close kin to rev-vdW-DF2, so their agreement shows little. RPBE has no dispersion, so it binds large fragments too weakly, to the slab and to each other. A star marks what is adsorbed. Energies are electronic, with no zero-point energy unless they say so. PET-MAD ran with D3 dispersion. The slab is Co48Si96, with its lowest 72 atoms held, in a cell of 1.49 nm² by 32.5 Å, with a dipole correction. Its k-mesh is 2×2 shifted for structures and 3×3 shifted for energies, which are extrapolated from a Gaussian smearing of 0.2 eV. Each energy had a search for lower electronic states. rev-vdW-DF2's also tested for a magnet, and the other methods have spin only where it found one. In a bond or a structure the slab's atoms are marked (s) and the layer's (l), and z is from the slab's highest atom under the layer alone. Atoms count as bonded within 1.22 times the sum of their covalent radii plus 0.1 Å, and hollows of different stacking aren't told apart. Wavenumbers are with the slab held still, so by the reduced mass the stretch of a bond to one of its atoms is too low, by up to about half where that atom is much the lighter. The layer is held still too, so the stretch of a heavy atom's bond to one of its light atoms can be several times too low. The layer's copies are spectators, and whatever the equation names is added to them. Every structure has that same count, which stay whole on the slab but are arranged anew, and its energy is taken against the layer alone, as its own search arranged it, which needn't be the lowest way. What is added can squeeze the spectators into the rest of a small cell, which can cost more than on a wide face at this coverage. Only a metal atom that is added, bare or in a complex, may bond to spectators, and not if one of its ligands is their like. Any other bond to one counts as another species, and so as another step. Whether such a layer would form, or last at a process's temperature, isn't tested here. Each reactant and product is at its lowest found, in a cell of its own with the whole layer. But Si2Cl6* was sought by landing the free molecule, so a lower form may lie behind a barrier. A path may pass through such a form, and the values still count from the given one.", "the_layer_alone_in_rev-vdW-DF2": {"copies_by_their_bonds": {"O to 1 Si (×2)": 5}}, "search": "The learned potential PET-MAD began 18 scans and 40 guesses with the bonds half made, tried tops in 48 further arrangements of the spectators, and refined the lowest. DFT tried 3 of its lowest paths, and a lower one may exist. Moves between sites, of the spectators too, are taken to be faster than the step.", "known_errors": ["Against 15 barriers of small molecules on Ru, Rh, Ir and NiAl, derived from measurements (three are those of functionals that match molecular beams, one of them RPBE), the mean absolute error was 0.41 eV (46% of the mean size) in rev-vdW-DF2, 0.50 (55%) in r²SCAN+rVV10, 0.35 (39%) in optB88-vdW and 0.16 (18%) in RPBE. On average rev-vdW-DF2 put the 7 from the gas 0.56 eV (77%) too low, the 5 splittings on the surface 0.29 eV (31%) too low and the 3 recombinations 0.28 eV (22%) too high. In rev-vdW-DF2, 29 differences between them of over 0.2 eV (0.87 on average) were 58% off, and 86% had the right sign. So rev-vdW-DF2 missed our pass mark (0.2 eV and 25%, with differences under 50% off and 85% right in sign). RPBE met it. Trends between faces are barely tested. No measured case had a halogen, a precursor or a large ligand, or was on Mo or a silicide.", "That check is of clean faces. Among spectators only two values were checked, water's binding among O on Ru and CO's barrier to burning among O on Rh (with 0.44 of a layer, against the measured 0.5), and the mean absolute error was 0.18 eV (20% of the mean size) in rev-vdW-DF2, 0.33 (37%) in r²SCAN+rVV10, 0.18 (21%) in optB88-vdW and 0.27 (30%) in RPBE. These are too few for a pass.", "A lower arrangement may exist. A fragment that is no step's reactant has seldom had such a start.", "Of 161 random states and tops on covered faces, a search twice as long from another seed found one lower by over 0.1 eV for 29 (18%), by 1.12 eV at most, and only a higher one for 25. It found one for 1 of the 2 that had none.", "In 14 random cases with no spin in the narrower cells, VASP's r²SCAN+rVV10 gave the saddles' heights over their two ends within 0.008 eV of this program's on average (1.0% of their mean size), and 0.04 eV at worst."], "outcome": "The top is a saddle that was converged on DFT's forces, with a negative curvature along its mode. DFT relaxations from its two sides gave the structures before and after it. Those could stop at 0.05 eV/Å, so either may be a shelf and no true minimum.", "top_above_the_reactants_eV": {"covered": {"r²SCAN+rVV10": 2.64, "optB88-vdW": 0.95, "RPBE": 1.74}}, "top_above_the_free_molecule_eV": {"covered": {"r²SCAN+rVV10": 2.17, "optB88-vdW": 0.29, "RPBE": 2.01, "signs": "agree"}}, "rates": {"about": "By transition-state theory, at kT/h over the highest in free energy of the top and the two sides, with no tunnelling, diffusion or count of equivalent paths. Where two fragments meet, a constant is per site, and is to be multiplied by both coverages. The adsorbate's atoms vibrate harmonically on a rigid slab, with imaginary modes and those under 50 cm⁻¹ raised to that, which understates the entropy of what is loosely bound. They leave out the layer's own vibrations and the entropy of its arrangements. The products apart have no energy here, so no rise to them is counted.", "°C": [200, 300, 400], "forward": {"rev-vdW-DF2_zero_point_change_to_the_top_eV": -0.09, "rev-vdW-DF2_prefactor_over_the_top_at_300_°C_per_s": "3.7e+13", "log10_rate_constant_per_s": {"rev-vdW-DF2": [-1.4, 1.3, 3.2], "r²SCAN+rVV10": [-13.8, -8.9, -5.5], "optB88-vdW": [4.3, 6.0, 7.2], "RPBE": [-4.2, -1.0, 1.2], "range": [18.1, 14.9, 12.7], "range_without_RPBE": [18.1, 14.9, 12.7]}}, "from_the_gas": {"about": "Of an ideal gas that is trapped at every collision, and then either leaves or takes this step, on 15 sites a nm². It assumes a free way to where the path begins, which may be a ready hole in the layer, so the real chance may be orders of magnitude lower.", "collisions_per_site_and_s_at_10_Pa": [4900.0, 4500.0, 4100.0], "log10_chance_per_collision_if_the_way_in_is_free": {"rev-vdW-DF2": [-13.8, -11.7, -10.2], "r²SCAN+rVV10": [-25.8, -21.7, -18.7], "optB88-vdW": [-5.9, -5.2, -4.7], "RPBE": [-24.2, -20.3, -17.5], "range": [19.9, 16.5, 14.0], "range_without_RPBE": [19.9, 16.5, 14.0]}}}, "in_rev-vdW-DF2": {"apart": {"Si2Cl6*": "it lies clear of the slab"}, "along_the_path": {"before": {"eV_against_the_top_on_the_structures_mesh": -1.22, "parting_Si2–Si5_Å": 2.35, "bonded": "it lies clear of the slab"}, "top": {"eV_against_the_top_on_the_structures_mesh": 0.0, "parting_Si2–Si5_Å": 4.19, "bonded": "it lies clear of the slab"}, "after": {"eV_against_the_top_on_the_structures_mesh": -0.1, "parting_Si2–Si5_Å": 5.3, "bonded": "it lies clear of the slab"}}, "at_the_top": {"bonds_to_the_slab_Å": "none, and the nearest contact is 5.47 Å", "own_bonds_Å": {"Cl1–Si2": 2.23, "Si2–Cl3": 2.17, "Si2–Cl4": 2.23, "Si5–Cl6": 2.15, "Si5–Cl7": 2.17, "Si5–Cl8": 2.21}, "bader_charge_e": -1.23, "bader_charges_e": {"Cl1": -0.73, "Si2": 1.51, "Cl3": -0.73, "Cl4": -0.73, "Si5": 1.65, "Cl6": -0.72, "Cl7": -0.73, "Cl8": -0.73}, "work_function_eV": {"the_layer_alone": 2.62, "with_it": 5.59}, "moment_of_the_cell_μB": 0.5, "wavenumbers_cm-1": "30i 19 25 29 34 48 50 57 62 63 65 80 142 148 155 156 198 202 300 331 349 387 401 426", "to_the_nearest_spectators_Å": ["Cl1–H(l) 2.52", "Cl8–H(l) 2.62", "Cl3–H(l) 2.71"]}}, "notes": ["Some of the clean face's values are from a cell of another width.", "The clean face's top is no saddle.", "The two faces' tops are bound in unlike ways, so their difference includes a change of path.", "In RPBE the reactant lies above the free molecule at this structure, so barriers and rates from that state mean little there."], "doubts": ["Some of these results are doubtful; see the notes after them."], "notes_on_the_results": {"doubts": ["Si2Cl6*, with the layer, moves an atom of the slab by about 0.93 Å, so it doesn't simply lie on the face as that was cut.", "Past the top one product has yet to bond to the surface. DFT didn't follow the rest of the way, so the barrier may be too low."]}, "run_times": ["a search for a fragment's layers with the learned potential PET-MAD (270 atoms): 12,859 s on 16 vCPUs (AMD EPYC).", "anneals by molecular dynamics, and relaxations with a learned potential, and not DFT (214 atoms): 112 s on one shared H100.", "relaxations with a learned potential, and not DFT (214 atoms): 5 s on one shared H100.", "rev-vdW-DF2 relaxation of a slab in our DFT code, 4 runs (214 atoms): 685 to 832 s each on 16 vCPUs (AMD EPYC).", "rev-vdW-DF2 single point on a slab in our DFT code, with a search for lower electronic states, 2 runs (214 to 222 atoms): 589 to 878 s each on 32 vCPUs (AMD EPYC).", "a search for a fragment's poses with the learned potential PET-MAD (152 atoms): 1,192 s on 16 vCPUs (Intel Xeon).", "a search for a step's saddles with the learned potential PET-MAD, 2 runs (152 to 222 atoms): 6,451 to 7,426 s each on 16 vCPUs (AMD EPYC).", "a search for a fragment's poses among spectators with the learned potential PET-MAD (222 atoms): 1,717 s on 16 vCPUs (AMD EPYC).", "rev-vdW-DF2 search for a saddle and its ends in our DFT code, with the learned potential PET-MAD choosing the steps (222 atoms): 5,512 s on 16 vCPUs (Intel Xeon).", "r²SCAN+rVV10 single point on a slab in our DFT code, with a search for lower electronic states, 2 runs (214 to 222 atoms): 324 to 970 s each on 32 vCPUs (AMD EPYC).", "optB88-vdW single point on a slab in our DFT code, with a search for lower electronic states, 2 runs (214 to 222 atoms): 90 to 1,856 s each on 32 vCPUs (AMD EPYC, Intel Xeon).", "RPBE single point on a slab in our DFT code, with a search for lower electronic states, 2 runs (214 to 222 atoms): 63 to 452 s each on 32 vCPUs (AMD EPYC).", "rev-vdW-DF2 single point on a slab in our DFT code, with a search for lower electronic states (214 atoms): 65 s on 16 vCPUs (AMD EPYC).", "rev-vdW-DF2 force constants of an adsorbate by finite differences in our DFT code, 2 runs (222 atoms): 903 to 1,034 s each on 16 vCPUs (AMD EPYC)."]}